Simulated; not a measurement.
{"formula": "CaTiO3", "space_group": "P4mm", "property": "electric field gradients and quadrupole couplings", "method": {"name": "r²SCAN", "program": "dft", "known_error": "In our tests on 74 crystals, 83 quadrupole couplings of various elements lay typically 10% from the measured ones, and within 25% four times in five, though small ones can be far off."}, "notes": ["The gradients are for atoms at rest. Vzz is the tensor's principal value of largest size. A coupling is the size of eQVzz/h, for the isotope's tabulated quadrupole moment Q (Stone, IAEA, INDC(NDS)-0833, 2021). A site's number counts its element's sites in the structure's order.", "The remaining notes are on the crystal's structure and ground state.", "The gap in r²SCAN is typically 20 to 30% too narrow, by our tests."], "values": {"sites": {"Ca": {"Vzz_1e21_V_per_m2": 1.19, "asymmetry": 0.0, "isotope": "43Ca", "quadrupole_coupling_size_MHz": 1.17, "highest_NQR_line_MHz": 0.251}, "Ti": {"Vzz_1e21_V_per_m2": 2.14, "asymmetry": 0.0, "Vzz_axis": "along c (towards a neighbouring O)", "isotope": "49Ti", "quadrupole_coupling_size_MHz": 12.8, "highest_NQR_line_MHz": 2.74}, "O1": {"Vzz_1e21_V_per_m2": -0.25, "asymmetry": 0.0, "isotope": "17O", "quadrupole_coupling_size_MHz": 0.155, "highest_NQR_line_MHz": 0.047}, "O2": {"Vzz_1e21_V_per_m2": 1.67, "asymmetry": 0.04, "isotope": "17O", "quadrupole_coupling_size_MHz": 1.04, "highest_NQR_line_MHz": 0.31}}}, "measured": ["Measured on CaTiO3 (Pnma): field gradient asymmetry 0.75 (for Ca, by solid-state nuclear magnetic resonance, on a powder).", "Measured on CaTiO3 (Pnma): quadrupole coupling 2.09 MHz (for Ca, for ⁴³Ca, by solid-state nuclear magnetic resonance, on a powder)."], "structure": {"cell": {"a": 3.818, "c": 4.024}, "sites": [["Ca", "1a", 0, 0, 0], ["Ti", "1b", 0.5, 0.5, 0.4465], ["O", "1b", 0.5, 0.5, 0.8925], ["O", "2c", 0.5, 0, 0.3749]], "relaxed_in": "r²SCAN", "starting_structure": "a calculated one from the Open Quantum Materials Database"}, "ground_state": {"method": "r²SCAN", "program": "dft", "energy_above_hull_meV_per_atom": 55, "magnetic_order": "none"}, "notes_on_the_results": {"notes": ["The remaining notes are on the crystal's structure and ground state.", "The crystal lies 55 meV per atom above another structure of this formula, a measured one (COD 1567488) in space group Pnma."]}, "run_times": {"this_property": ["r²SCAN single point with electric field gradients (5 atoms, 588 k-points): 6 s on 4 vCPUs (AMD EPYC)."]}}